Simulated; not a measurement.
{"formula": "ZrFe12", "space_group": "I4/mmm", "property": "orbital make-up of the electronic states", "method": {"name": "r²SCAN, with Löwdin's projections of the states", "program": "our DFT code", "known_error": "In our tests on 61 crystals, our DFT code and VASP agreed within 0.05 eV on a centre and 1 point on a share nine times in ten, but another choice of orbitals often changes a share by 10 to 60% of itself, and typically moves a centre by 0.1 eV, or by 0.3 for an early metal's d and 0.7 for a metal's p."}, "notes": ["Our DFT code projects the states on free atoms' orbitals, made orthogonal by Löwdin's method, and our own script averages over energy, so counts and shares are approximate.", "A shell's centre is the mean energy of the middle 80% of its filled states, over all its element's atoms, and its marks are the means around their 10% and 90% points. Its count includes its share of the bonds, so a formally empty shell has one too.", "Energies are from the Fermi level, and states are counted down to −12 eV, or −17 for Zr 4d. A shell may have gaps between its marks, so its centre is a mean and needn't be a level. Weight in a distant band can pull a mark far out, and the centre too.", "Densities of states are of both spins, and are converged to about 5%, except beside narrow peaks and in dips. Those at the Fermi level are averaged over about 0.1 eV, so beside a steep edge they take in its tail.", "The rest of the states lies in shells that aren't named, such as most elements' outer s, or in no orbital, as between the atoms. Most metals' empty p shells aren't projected on, so their neighbours' counts and shares take in part of that weight.", "The remaining notes are on the crystal's structure and ground state.", "r²SCAN puts the magnetic metals Cr, Fe and Co too low in energy beside many of their compounds, so one that has been made can seem unstable, most of all where that element is among its competing phases.", "r²SCAN can give a metal moments that are too large, or that the real one lacks, and can choose the wrong order."], "structure": {"cell": {"a": 8.355, "c": 4.761}, "sites": [["Zr", "2a", 0, 0, 0], ["Fe", "8f", 0.25, 0.25, 0.25], ["Fe", "8i", 0.3572, 0, 0], ["Fe", "8j", 0.2837, 0.5, 0]], "relaxed_in": "r²SCAN", "starting_structure": "a guess, made by putting other elements into a known structure and scaling its cell"}, "values": {"filled_shells": {"Zr 4d": {"electrons_per_atom": 3.1, "centre_eV": -2.38, "lower_mark_eV": -4.6, "upper_mark_eV": -0.8}, "Fe 3d": {"electrons_per_atom": 6.8, "centre_eV": -2.49, "lower_mark_eV": -4.5, "upper_mark_eV": -0.8}}, "states_at_the_fermi_level_per_eV_per_atom": 0.54, "mean_states_per_eV_per_atom_in_ranges_from_the_fermi_level": {"−1.5 to 0 eV": 1.33, "−0.3 to 0 eV": 0.51, "0 to 0.3 eV": 0.48, "0 to 1.5 eV": 0.71}, "shares_at_the_fermi_level_percent": {"Fe 3d": 75, "Zr 4d": 5, "the rest": 20}, "states_at_the_fermi_level_per_eV_per_atom_of_its_element": {"Zr 4d": 0.32, "Fe 3d": 0.44}}, "ground_state": {"method": "r²SCAN", "program": "our DFT code", "energy_above_hull_meV_per_atom": 51, "magnetic_order": "ferrimagnetic"}, "notes_on_the_results": {"notes": ["Within 1.5 eV of the Fermi level the density of states, per eV and atom and averaged over about 0.1 eV, is highest (2.09) at the lower end of that range. Within 1.5 eV of the Fermi level it is lowest (0.44) at +0.20 eV."]}, "run_times": {"this_property": ["Our DFT code, r²SCAN single point with density of states (13 atoms, 9×9×9 k-mesh, 16×16×16 k-mesh for the density of states, spin-polarised): 84 s on 16 vCPUs (AMD EPYC)."]}}